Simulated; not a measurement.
{"formula": "Li2Mg2RhPdZn2", "space_group": "P-4m2", "property": "plasma frequency and Fermi velocity", "method": {"name": "r²SCAN", "program": "The DFT code and BoltzTraP2 26.3.1", "known_error": "In our tests on 28 metals, its plasma frequencies missed the measured ones by 13% in the median and were mostly too high, most of all in the magnets Fe and FeSn, at 1.7 and 2.6 times the measured."}, "notes": ["BoltzTraP2 interpolated the bands from 1056 irreducible k-points. The sums over the Fermi surface are at 300 K, without spin–orbit coupling. The plasma frequency is Drude's, unscreened. All electrons are taken to have one mean free path λ, which isn't calculated. Correlations that make electrons heavier are left out."], "values": {"plasma_frequency_eV": 6.51, "rms_fermi_velocity_1e5_m_per_s": 8.62, "resistivity_times_mean_free_path_1e-16_ohm_m2": 10.4, "lowest_plasma_frequency_eV": 6.26, "highest_plasma_frequency_eV": 6.63, "resistivity_times_mean_free_path_along_best_axis_1e-16_ohm_m2": 10.0, "resistivity_times_mean_free_path_along_worst_axis_1e-16_ohm_m2": 11.3}, "structure": {"cell": {"a": 4.343, "c": 6.232}, "sites": [["Li", "1a", 0, 0, 0], ["Li", "1c", 0.5, 0.5, 0.5], ["Mg", "2g", 0, 0.5, 0.2466], ["Rh", "1b", 0.5, 0.5, 0], ["Pd", "1d", 0, 0, 0.5], ["Zn", "2g", 0, 0.5, 0.7598]], "relaxed_in": "r²SCAN", "starting_structure": "a calculated one from the Open Quantum Materials Database"}, "ground_state": {"method": "r²SCAN", "program": "dft", "energy_above_hull_meV_per_atom": 6, "magnetic_order": "none"}, "notes_on_the_results": {"notes": ["The plasma frequency is 6.63 eV in the ab plane and 6.26 along c, with a root mean square of 6.51. On their own k-mesh, these sums have 0.32 states per eV and atom at the Fermi level.", "The resistivity times λ is 10.0 × 10⁻¹⁶ Ω m² in the ab plane and 11.3 along c, with a harmonic mean of 10.4."]}, "run_times": {"this_property": ["r²SCAN single point with band energies, 2 runs (8 atoms, 392 k-points): 28 s (bands at 168 k-points) and 44 s (bands at 75 k-points) on 4 vCPUs (Intel Xeon).", "r²SCAN single point with band energies, 5 runs (8 atoms, 392 k-points): from 13 s (bands at 396 k-points) to 37 s (bands at 320 k-points) on 16 vCPUs (Intel Xeon), summing to 1.7 min.", "BoltzTraP2, band interpolation and Boltzmann transport, 4 runs (8 atoms, 6 bands): from 10 s (396 irreducible k-points) to 17 s (1,056 irreducible k-points) on 4 vCPUs (Intel Xeon), summing to 51 s.", "Together these used 35 vCPU-minutes."]}}